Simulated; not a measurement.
{"formula": "AsS2", "space_group": "P2_1", "property": "point defect", "of": {"defect": "As vacancy", "site": ["As", "2a", 0.2676, 0.2839, 0.9375]}, "method": {"name": "r²SCAN+rVV10 supercell at one k-point, searched from several starting structures in PBEsol, corrected for its size, and set against HSE06's band edges", "program": "VASP 6.6.1, with our DFT code for the band edges and the permittivity, and pydefect 0.10.1 for the correction", "known_error": "This sort of defect wasn't checked systematically, but donors' levels deeper than 0.1 eV were 0.4 eV from measured ones on average, and anion vacancies' 0.6 eV; formation energies were 0.5 eV off for Schottky and Frenkel pairs, nearly all in halides, and a like calculation of neutral oxygen vacancies was 0.8 eV off."}, "notes": ["Charges from +3 to −1 were calculated, in a supercell of 72 atoms whose images lie 10.0 Å apart. There, at one mean-value k-point, away from Γ, VASP relaxed 19 defect structures with PBEsol, and then, with r²SCAN+rVV10, the best at each charge that the defect held. A relaxation stops, often at its first step in the second functional, once it is predicted to gain under 4 meV more in the first or 8 meV in the second, and that gain is counted. One that runs out of steps may have up to 50 meV left. The size correction (after Kumagai and Oba) uses a static permittivity of 7.4 to 13.7 by axis. Of three sites it is on the one that is lowest at a charge of +1, by 0.38 and 0.83 eV in PBEsol. Its other charges were started only there, and on another site its levels may differ. Of the four sites that As has, only three were calculated.", "Only the nearest neighbours are listed, so longer bonds may be left out.", "The remaining notes are on the crystal's structure and ground state.", "The gap in r²SCAN+rVV10 is typically 20 to 30% too narrow, by our tests."], "caution": "Some of these results are doubtful; see the notes after them.", "values": {"host_band_gap_eV": 2.06, "stable_charges": [1, -1], "transition_levels": [{"charges": "+1/-1", "above_valence_band_eV": 1.08, "below_conduction_band_eV": 0.97}], "formation_energy_with_fermi_level_at_valence_band_top_eV": {"+1": 0.11, "0": 1.35, "-1": 2.28}, "formation_energy_with_fermi_level_in_mid_gap_eV": 1.14, "growth_for_these_energies": {"favours_the_defect": "most", "chemical_potentials_from_elements_at_0_K_eV": {"As": -0.43}, "in_equilibrium_with": ["the phases into which the crystal would decompose, in its place", "elemental S"]}, "capture_of_a_carrier": {"charge_before": 0, "captures": "electron", "zero_phonon_line_eV": 1.13, "relaxation_energy_eV": 0.56, "mean_phonon_energy_meV": 25, "huang_rhys_factor": 22.2, "classical_barrier_to_nonradiative_capture_eV": 0.14, "emission_peak_if_radiative_eV": 0.57, "emission_width_at_300_K_eV": 0.42}}, "structure": {"cell": {"a": 7.154, "b": 10.007, "c": 7.922, "beta": 106.16}, "sites": [["As", "2a", 0.0355, 0, 0.3759], ["As", "2a", 0.1107, 0.5092, 0.1562], ["As", "2a", 0.2676, 0.2839, 0.9375], ["As", "2a", 0.4055, 0.2906, 0.4684], ["S", "2a", 0.0509, 0.2848, 0.6594], ["S", "2a", 0.0532, 0.2877, 0.1117], ["S", "2a", 0.237, 0.9742, 0.6592], ["S", "2a", 0.2693, 0.0007, 0.2194], ["S", "2a", 0.3186, 0.5054, 0.9783], ["S", "2a", 0.3191, 0.5065, 0.4359], ["S", "2a", 0.3616, 0.7885, 0.6858], ["S", "2a", 0.3957, 0.8154, 0.2457]], "relaxed_in": "r²SCAN+rVV10", "starting_structure": "a calculated one from the Materials Project"}, "ground_state": {"method": "r²SCAN+rVV10", "program": "our DFT code", "energy_above_hull_meV_per_atom": 18, "magnetic_order": "none"}, "notes_on_the_results": {"notes": ["From another starting structure this defect rearranged the whole cell, so a lower form exists, its energies are upper limits, and its levels may be wrong.", "Aligned by the mean electrostatic potential, HSE06's valence-band top lies 0.31 eV below r²SCAN+rVV10's, and its conduction-band bottom 0.31 eV above r²SCAN+rVV10's, whose gap is 1.43 eV with the supercell's settings. Unless it is said below, a deep level stays put while those edges move, so its depth changes by that edge's shift.", "The level (+1/−1) takes more than one electron at once (negative U), and there the charge 0 lies 0.15 eV higher.", "At a charge of +1, one S atom nearby moves 2.0 Å, into the empty site, and then has 2 S at 2.05 to 2.08 Å. At a charge of −1, one S atom nearby moves 2.0 Å, into the empty site, and then has 2 S at 2.06 Å.", "These energies put the crystal 18 meV per atom above its competing phases of other formulas, which is within the functional's error, so it is taken as level with them, which narrows the chemical potentials' range or fixes them.", "At a charge of 0 the defect can capture an electron from the conduction-band bottom, which frees 1.13 eV. The atoms then move, by 6.7 amu^½ Å in mass-weighted distance, and give 0.56 eV to phonons, so the emission peaks at 0.57 eV. Of that relaxation, 0.06 eV is the correction for the cell's size, mostly for the ions' polarisation beyond it. The motion and its forces are only those within the cell. By the forces that set off that motion, the phonons' mean energy is 25 meV, and so the Huang–Rhys factor is 22. That makes the band 0.28 eV wide at half its height in the cold, and 0.42 eV at 300 K. The two states' parabolas cross 0.14 eV up, which is the classical barrier to capture without light. Any error in HSE06's gap passes into these energies. This capture is at the level (0/−1), 0.93 eV above the valence-band top and 1.13 eV below the conduction-band bottom. That isn't among the levels above, since the state at a charge of 0 misses being stable by 0.15 eV where it comes nearest. In that state, with one unpaired electron and 75% of the atoms' spin on two S, one S atom nearby moves 2.0 Å, into the empty site, and then has 2 S at 2.06 Å. Stiff modes rule the phonons' mean energy, so the Huang–Rhys factor is a lower bound. In our tests in GaN, this method's emission peaks were 0.15 to 0.9 eV too low.", "These numbers aren't settled, and are only for information. With the Fermi level at the valence-band top, the formation energy came out at 2.25 eV at a charge of +3.", "With the Fermi level at the valence-band top, the formation energy is 1.64 eV at a charge of +2. By these runs that charge is never stable, and in a larger cell the defect may not keep it.", "The remark that a lower form exists rests on a run at a charge of −5, beyond the charges that were calculated here. So a further charge may be stable, but that doesn't show a lower form at any of these.", "The remaining notes are on the crystal's structure and ground state.", "Only estimates put some other structures of this formula higher, so one may still be lower. They rest partly on a stored DFT result in ABINIT's r²SCAN, shifted by a fit to the scale of our DFT code's r²SCAN+rVV10, and partly on a structure that a learned potential relaxed, and DFT didn't."]}, "run_times": {"this_property": ["Our DFT code, r²SCAN single point (24 atoms, 20 k-points): 17 s on 4 vCPUs (AMD EPYC).", "Our DFT code, r²SCAN single point (24 atoms, 72 k-points): 19 s on 16 vCPUs (AMD EPYC).", "Our DFT code, r²SCAN single point with band energies, 2 runs (24 atoms): 12 s (40 k-points, bands at 4 k-points) and 29 s (20 k-points, bands at 69 k-points) on 16 vCPUs (AMD EPYC).", "Our DFT code, r²SCAN single point with band energies (24 atoms, 20 k-points, bands at 5 k-points): 25 s on 4 vCPUs (AMD EPYC).", "Our DFT code, HSE06 single point (24 atoms, 36 k-points): 2.6 min on 32 vCPUs (AMD EPYC).", "Our DFT code, r²SCAN DFPT Γ-point phonons, permittivity and Born charges with their ground state (24 atoms, 40 k-points, 40-point k-mesh for the density and further k-points of its own for the field's response): 3.9 min on 16 vCPUs (AMD EPYC).", "pydefect, finite-size charge corrections, 22 runs: 2 to 4 s each on 4 vCPUs, summing to 61 s.", "Its runs, timed or not, include those on the perfect crystal, and any on an element, but not those behind its hull of competing phases."]}}